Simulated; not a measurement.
{"formula": "BaCaZnP2", "space_group": "Cmc2_1", "property": "point defect", "of": {"defect": "Ba vacancy"}, "method": {"name": "HSE06 supercell at one k-point, with the atoms held where r²SCAN+rVV10 left them after a search in PBEsol, and corrected for its size", "program": "VASP 6.6.1, with our DFT code for the band gap and the permittivities, and pydefect 0.10.1 for the correction"}, "notes": ["Charges from +2 to −2 were calculated, in a supercell of 50 atoms whose images lie 10.9 Å apart. There, at one mean-value k-point, away from Γ, VASP relaxed 24 defect structures with PBEsol, and then, with r²SCAN+rVV10, the best at each charge that the defect held. A relaxation stops, often at its first step in the second functional, once it is predicted to gain under 4 meV more in the first or 8 meV in the second, and that gain is counted. One that runs out of steps may have up to 50 meV left. The size correction (after Kumagai and Oba) uses a static permittivity of 15.6 to 18.4 by axis.", "Only the nearest neighbours are listed, so longer bonds may be left out."], "caution": "Some of these results are doubtful; see the notes after them.", "structure": {"cell": {"a": 4.205, "b": 16.826, "c": 6.932}, "sites": [["Ba", "4a", 0, 0.2021, 0], ["Ca", "4a", 0, 0.0251, 0.2988], ["Zn", "4a", 0, 0.4114, 0.1404], ["P", "4a", 0, 0.1563, 0.5543], ["P", "4a", 0, 0.446, 0.5078]], "relaxed_in": "r²SCAN+rVV10", "starting_structure": "a calculated one from the Open Quantum Materials Database"}, "values": {"host_band_gap_eV": 1.19, "stable_charges": [2, -2], "further_charges_may_be_stable": true, "transition_levels": [{"charges": "+2/-2", "above_valence_band_eV": 0.16, "below_conduction_band_eV": 1.04}]}, "ground_state": {"method": "r²SCAN+rVV10", "program": "our DFT code", "energy_above_hull_meV_per_atom": 0, "magnetic_order": "none"}, "notes_on_the_results": {"notes": ["VASP then ran HSE06 on five of the defect's structures and on the perfect cell, with the atoms held. Those are the states that were stable in r²SCAN or might become so, and the hybrid hasn't tested any other charge. The valence-band top is the perfect cell's highest level, moved by r²SCAN's step from its k-point to the true top, and the gap of 1.2 eV is HSE06's by our DFT code.", "As the Fermi level rises through the gap, the defect's charge goes from +2 to −2. (+2/−2) lies 0.16 eV above the valence-band top and 1.04 eV below the conduction-band bottom. It takes more than one electron at once (negative U), and there the charge +1 lies 0.55 eV higher, 0 lies 0.18 eV higher and −1 lies 0.05 eV higher by a hydrogen-like estimate.", "Counting from the valence-band top, the study from r²SCAN+rVV10's energies, in the same gap, has (+2/−1) at 0.11 eV; (−1/−2) shallow, about 0.11 eV from the valence-band top by a hydrogen-like model.", "At a charge of −2, its 5 nearest P (at first 3.18 to 3.26 Å away) move about 0.05 Å outwards, its nearest Ca (at first 3.63 Å away) moves about 0.3 Å inwards, and its 3 nearest Zn (at first 3.65 to 3.78 Å away) move about 0.05 Å inwards. At a charge of +2, one P atom nearby moves 2.8 Å, into the empty site, and then has 2 P at 2.27 Å.", "In HSE06 some of the charge is in a band at a charge of −1, so that state is left out.", "At a charge of 0 or above, the vacancy's holes can bond the anions around it in many ways. So further starting structures brought those anions together, or moved one towards the empty site. The most promising new structures, if any, were also relaxed in r²SCAN+rVV10, and count where it finds them clearly lower. A still lower one isn't ruled out. That near the valence-band top, and at so high a charge, (+2/−2) may not lie in the gap at all, given the error of the correction for the cell's size.", "These further numbers aren't settled. A state at a charge of −1 isn't counted, since some of the charge is in a band. If it is counted, then by HSE06's own states, at +2, +1, 0, −1 and −2, (+2/−1) lies 0.12 eV above the valence-band top, and (−1/−2) lies 0.26 eV above the valence-band top. The energy of so spread a hole depends on the cell. At its one k-point, the perfect crystal's highest filled level lies 0.11 eV below the valence-band top, and the hole gains up to 0.11 eV by exchange with itself.", "A charge of −1 came out stable in r²SCAN, and here its energy is only an estimate, so the level that skips it may be false.", "The remaining notes are on the crystal's structure and ground state.", "At its size, the gap in r²SCAN+rVV10 is typically 20 to 40% too narrow, by our tests, and can be under half the real one."], "on_the_method": {"known_error": "This sort of defect wasn't checked systematically, but donors' levels deeper than 0.1 eV were 0.3 eV from measured ones on average, and anion vacancies' 0.5 eV."}}, "run_times": {"this_property": ["Our DFT code, r²SCAN single point, 2 runs (10 atoms): 11 s (48 k-points) and 21 s (162 k-points) on 4 vCPUs (AMD EPYC).", "Our DFT code, r²SCAN single point with band energies (10 atoms, 135 k-points, bands at 99 k-points): 15 s on 16 vCPUs (AMD EPYC).", "Our DFT code, r²SCAN single point with band energies (10 atoms, 135 k-points, bands at 8 k-points): 18 s on 4 vCPUs (AMD EPYC).", "Our DFT code, HSE06 single point (10 atoms, 80 k-points): 99 s on 16 vCPUs (AMD EPYC).", "Our DFT code, r²SCAN single point with band energies (10 atoms, 135 k-points, bands at 4 k-points): 17 s on 4 vCPUs (AMD EPYC).", "Our DFT code, r²SCAN DFPT Γ-point phonons, permittivity and Born charges with their ground state (10 atoms, 135 k-points, further k-points of its own for the field's response): 72 s on 16 vCPUs (AMD EPYC).", "pydefect, finite-size charge corrections, 22 runs: 1 to 4 s each on 4 vCPUs, summing to 48 s.", "Its runs, timed or not, include those on the perfect crystal, and the semilocal search for the defect's structures."]}}